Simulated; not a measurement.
{"series": "Responses to fields and strains: GaN with 2 X on cation sites and 2 Ge on cation sites, in a cell of 48 formula units, stress-free", "what_changes": "the element X", "about": "These values are gathered from the members' own records, and the series may have further members that aren't given here. A pair of members is compared in the methods that have both. The methods disagree on it if two put it in opposite orders, each by more than any stated margin, and it's otherwise too close to tell if one is within that margin. Signs are counted likewise. A percentage is null where the mean size is within the margin. Agreement between methods doesn't show that they're right.", "quantities": [{"quantity": "the wurtzite phase's static permittivity along c", "methods_and_checks": ["DFT, for one domain at 0 K, from structures that the learned potential PET-MAD proposed. Each functional has its own relaxations. Against measurements, the static permittivity of stress-free cells in r²SCAN+rVV10 had errors of +0 to +1% (2 values) in GaN."], "members": [{"member": "Be", "r²SCAN+rVV10": 10.63, "r²SCAN": 10.72, "PBEsol": 11.27, "LDA": 10.79, "HSE06": 10.38}, {"member": "Mg", "r²SCAN+rVV10": 10.52, "r²SCAN": 10.61, "PBEsol": 11.19, "LDA": 10.71, "HSE06": 10.27}, {"member": "Ca", "r²SCAN+rVV10": 10.74, "r²SCAN": 10.83, "PBEsol": 11.41, "LDA": 10.93, "HSE06": 10.46}, {"member": "Sr", "r²SCAN+rVV10": 11.0, "r²SCAN": 11.09, "PBEsol": 11.7, "LDA": 11.21, "HSE06": 10.68}, {"member": "Zn", "r²SCAN+rVV10": 10.65, "r²SCAN": 10.75, "PBEsol": 11.33, "LDA": 10.83, "HSE06": 10.38}], "agreement": {"margin": 0.05, "all methods": {"on_each_member's_sign": {"agree": 5, "disagree": 0}, "on_each_pair's_order": {"agree": 9, "disagree": 0, "too_close_to_tell": 1}}, "r²SCAN against r²SCAN+rVV10": {"on_each_member's_sign": {"agree": 5, "disagree": 0}, "on_each_pair's_order": {"agree": 9, "disagree": 0, "too_close_to_tell": 1}, "mean_difference": 0.092, "mean_absolute_difference_as_percent_of_the_mean_size": 0.9, "mean_absolute_difference_in_changes_between_members_as_percent_of_their_mean_size": 1.9}, "PBEsol against r²SCAN+rVV10": {"on_each_member's_sign": {"agree": 5, "disagree": 0}, "on_each_pair's_order": {"agree": 9, "disagree": 0, "too_close_to_tell": 1}, "mean_difference": 0.672, "mean_absolute_difference_as_percent_of_the_mean_size": 6.3, "mean_absolute_difference_in_changes_between_members_as_percent_of_their_mean_size": 12.1}, "LDA against r²SCAN+rVV10": {"on_each_member's_sign": {"agree": 5, "disagree": 0}, "on_each_pair's_order": {"agree": 9, "disagree": 0, "too_close_to_tell": 1}, "mean_difference": 0.186, "mean_absolute_difference_as_percent_of_the_mean_size": 1.7, "mean_absolute_difference_in_changes_between_members_as_percent_of_their_mean_size": 10.3}, "HSE06 against r²SCAN+rVV10": {"on_each_member's_sign": {"agree": 5, "disagree": 0}, "on_each_pair's_order": {"agree": 9, "disagree": 0, "too_close_to_tell": 1}, "mean_difference": -0.274, "mean_absolute_difference_as_percent_of_the_mean_size": 2.6, "mean_absolute_difference_in_changes_between_members_as_percent_of_their_mean_size": 15.9}}}, {"quantity": "the wurtzite phase's e33, in C/m²", "methods_and_checks": ["DFT, for one domain at 0 K, from structures that the learned potential PET-MAD proposed. Each functional has its own relaxations. This quantity wasn't checked against measurements in GaN."], "members": [{"member": "Be", "r²SCAN+rVV10": 0.74, "r²SCAN": 0.68, "PBEsol": 0.71, "LDA": 0.77, "HSE06": 0.73}, {"member": "Mg", "r²SCAN+rVV10": 0.81, "r²SCAN": 0.75, "PBEsol": 0.77, "LDA": 0.84, "HSE06": 0.79}, {"member": "Ca", "r²SCAN+rVV10": 0.82, "r²SCAN": 0.75, "PBEsol": 0.78, "LDA": 0.84, "HSE06": 0.8}, {"member": "Sr", "r²SCAN+rVV10": 0.77, "r²SCAN": 0.71, "PBEsol": 0.73, "LDA": 0.8, "HSE06": 0.75}, {"member": "Zn", "r²SCAN+rVV10": 0.78, "r²SCAN": 0.72, "PBEsol": 0.74, "LDA": 0.8, "HSE06": 0.76}], "agreement": {"margin": 0.015, "all methods": {"on_each_member's_sign": {"agree": 5, "disagree": 0}, "on_each_pair's_order": {"agree": 8, "disagree": 0, "too_close_to_tell": 2}}, "r²SCAN against r²SCAN+rVV10": {"on_each_member's_sign": {"agree": 5, "disagree": 0}, "on_each_pair's_order": {"agree": 8, "disagree": 0, "too_close_to_tell": 2}, "mean_difference": -0.062, "mean_absolute_difference_as_percent_of_the_mean_size": 7.9, "mean_absolute_difference_in_changes_between_members_as_percent_of_their_mean_size": 10.0}, "PBEsol against r²SCAN+rVV10": {"on_each_member's_sign": {"agree": 5, "disagree": 0}, "on_each_pair's_order": {"agree": 8, "disagree": 0, "too_close_to_tell": 2}, "mean_difference": -0.038, "mean_absolute_difference_as_percent_of_the_mean_size": 4.8, "mean_absolute_difference_in_changes_between_members_as_percent_of_their_mean_size": 10.0}, "LDA against r²SCAN+rVV10": {"on_each_member's_sign": {"agree": 5, "disagree": 0}, "on_each_pair's_order": {"agree": 8, "disagree": 0, "too_close_to_tell": 2}, "mean_difference": 0.026, "mean_absolute_difference_as_percent_of_the_mean_size": 3.3, "mean_absolute_difference_in_changes_between_members_as_percent_of_their_mean_size": 15.0}, "HSE06 against r²SCAN+rVV10": {"on_each_member's_sign": {"agree": 5, "disagree": 0}, "on_each_pair's_order": {"agree": 8, "disagree": 0, "too_close_to_tell": 2}, "mean_difference": -0.018, "mean_absolute_difference_as_percent_of_the_mean_size": 2.3, "mean_absolute_difference_in_changes_between_members_as_percent_of_their_mean_size": 10.0}}}, {"quantity": "the wurtzite phase's d33 with its plane clamped, in pm/V", "methods_and_checks": ["DFT, for one domain at 0 K, from structures that the learned potential PET-MAD proposed. Each functional has its own relaxations. This quantity wasn't checked against measurements in GaN."], "members": [{"member": "Be", "r²SCAN+rVV10": 1.84, "r²SCAN": 1.7, "PBEsol": 1.85, "LDA": 1.89, "HSE06": 1.81}, {"member": "Mg", "r²SCAN+rVV10": 2.08, "r²SCAN": 1.94, "PBEsol": 2.09, "LDA": 2.12, "HSE06": 2.03}, {"member": "Ca", "r²SCAN+rVV10": 2.2, "r²SCAN": 2.06, "PBEsol": 2.22, "LDA": 2.24, "HSE06": 2.15}, {"member": "Sr", "r²SCAN+rVV10": 2.1, "r²SCAN": 1.96, "PBEsol": 2.12, "LDA": 2.15, "HSE06": 2.06}, {"member": "Zn", "r²SCAN+rVV10": 1.96, "r²SCAN": 1.82, "PBEsol": 1.96, "LDA": 1.99, "HSE06": 1.92}], "agreement": {"margin": 0.05, "all methods": {"on_each_member's_sign": {"agree": 5, "disagree": 0}, "on_each_pair's_order": {"agree": 9, "disagree": 0, "too_close_to_tell": 1}}, "r²SCAN against r²SCAN+rVV10": {"on_each_member's_sign": {"agree": 5, "disagree": 0}, "on_each_pair's_order": {"agree": 9, "disagree": 0, "too_close_to_tell": 1}, "mean_difference": -0.14, "mean_absolute_difference_as_percent_of_the_mean_size": 6.9, "mean_absolute_difference_in_changes_between_members_as_percent_of_their_mean_size": 0.0}, "PBEsol against r²SCAN+rVV10": {"on_each_member's_sign": {"agree": 5, "disagree": 0}, "on_each_pair's_order": {"agree": 9, "disagree": 0, "too_close_to_tell": 1}, "mean_difference": 0.012, "mean_absolute_difference_as_percent_of_the_mean_size": 0.6, "mean_absolute_difference_in_changes_between_members_as_percent_of_their_mean_size": 5.8}, "LDA against r²SCAN+rVV10": {"on_each_member's_sign": {"agree": 5, "disagree": 0}, "on_each_pair's_order": {"agree": 9, "disagree": 0, "too_close_to_tell": 1}, "mean_difference": 0.042, "mean_absolute_difference_as_percent_of_the_mean_size": 2.1, "mean_absolute_difference_in_changes_between_members_as_percent_of_their_mean_size": 5.8}, "HSE06 against r²SCAN+rVV10": {"on_each_member's_sign": {"agree": 5, "disagree": 0}, "on_each_pair's_order": {"agree": 9, "disagree": 0, "too_close_to_tell": 1}, "mean_difference": -0.042, "mean_absolute_difference_as_percent_of_the_mean_size": 2.1, "mean_absolute_difference_in_changes_between_members_as_percent_of_their_mean_size": 5.8}}}, {"quantity": "the wurtzite phase's thickness coupling kt², in %", "methods_and_checks": ["DFT, for one domain at 0 K, from structures that the learned potential PET-MAD proposed. Each functional has its own relaxations. This quantity wasn't checked against measurements in GaN."], "members": [{"member": "Be", "r²SCAN+rVV10": 1.4, "r²SCAN": 1.2, "PBEsol": 1.3, "LDA": 1.5, "HSE06": 1.4}, {"member": "Mg", "r²SCAN+rVV10": 1.8, "r²SCAN": 1.5, "PBEsol": 1.6, "LDA": 1.8, "HSE06": 1.7}, {"member": "Ca", "r²SCAN+rVV10": 1.9, "r²SCAN": 1.6, "PBEsol": 1.7, "LDA": 1.9, "HSE06": 1.8}, {"member": "Sr", "r²SCAN+rVV10": 1.6, "r²SCAN": 1.4, "PBEsol": 1.5, "LDA": 1.7, "HSE06": 1.6}, {"member": "Zn", "r²SCAN+rVV10": 1.6, "r²SCAN": 1.4, "PBEsol": 1.4, "LDA": 1.6, "HSE06": 1.6}], "agreement": {"margin": 0.15, "all methods": {"on_each_member's_sign": {"agree": 5, "disagree": 0}, "on_each_pair's_order": {"agree": 5, "disagree": 0, "too_close_to_tell": 5}}, "r²SCAN against r²SCAN+rVV10": {"on_each_member's_sign": {"agree": 5, "disagree": 0}, "on_each_pair's_order": {"agree": 6, "disagree": 0, "too_close_to_tell": 4}, "mean_difference": -0.24, "mean_absolute_difference_as_percent_of_the_mean_size": 14.5, "mean_absolute_difference_in_changes_between_members_as_percent_of_their_mean_size": 25.0}, "PBEsol against r²SCAN+rVV10": {"on_each_member's_sign": {"agree": 5, "disagree": 0}, "on_each_pair's_order": {"agree": 6, "disagree": 0, "too_close_to_tell": 4}, "mean_difference": -0.16, "mean_absolute_difference_as_percent_of_the_mean_size": 9.6, "mean_absolute_difference_in_changes_between_members_as_percent_of_their_mean_size": 25.0}, "LDA against r²SCAN+rVV10": {"on_each_member's_sign": {"agree": 5, "disagree": 0}, "on_each_pair's_order": {"agree": 6, "disagree": 0, "too_close_to_tell": 4}, "mean_difference": 0.04, "mean_absolute_difference_as_percent_of_the_mean_size": 2.4, "mean_absolute_difference_in_changes_between_members_as_percent_of_their_mean_size": 25.0}, "HSE06 against r²SCAN+rVV10": {"on_each_member's_sign": {"agree": 5, "disagree": 0}, "on_each_pair's_order": {"agree": 6, "disagree": 0, "too_close_to_tell": 4}, "mean_difference": -0.04, "mean_absolute_difference_as_percent_of_the_mean_size": 2.4, "mean_absolute_difference_in_changes_between_members_as_percent_of_their_mean_size": 25.0}}}, {"quantity": "the wurtzite phase's C33, in GPa", "methods_and_checks": ["DFT, for one domain at 0 K, from structures that the learned potential PET-MAD proposed. Each functional has its own relaxations. Against measurements, the stiffness of stress-free cells in r²SCAN+rVV10 had errors of −2 to +5% (5 values) in GaN."], "members": [{"member": "Be", "r²SCAN+rVV10": 404.0, "r²SCAN": 399.0, "PBEsol": 382.0, "LDA": 409.0, "HSE06": 402.0}, {"member": "Mg", "r²SCAN+rVV10": 392.0, "r²SCAN": 387.0, "PBEsol": 370.0, "LDA": 396.0, "HSE06": 390.0}, {"member": "Ca", "r²SCAN+rVV10": 371.0, "r²SCAN": 367.0, "PBEsol": 351.0, "LDA": 375.0, "HSE06": 370.0}, {"member": "Sr", "r²SCAN+rVV10": 367.0, "r²SCAN": 362.0, "PBEsol": 346.0, "LDA": 370.0, "HSE06": 366.0}, {"member": "Zn", "r²SCAN+rVV10": 399.0, "r²SCAN": 394.0, "PBEsol": 377.0, "LDA": 405.0, "HSE06": 396.0}], "agreement": {"margin": 1.5, "all methods": {"on_each_member's_sign": {"agree": 5, "disagree": 0}, "on_each_pair's_order": {"agree": 10, "disagree": 0}}, "r²SCAN against r²SCAN+rVV10": {"on_each_member's_sign": {"agree": 5, "disagree": 0}, "on_each_pair's_order": {"agree": 10, "disagree": 0}, "mean_difference": -4.8, "mean_absolute_difference_as_percent_of_the_mean_size": 1.2, "mean_absolute_difference_in_changes_between_members_as_percent_of_their_mean_size": 2.0}, "PBEsol against r²SCAN+rVV10": {"on_each_member's_sign": {"agree": 5, "disagree": 0}, "on_each_pair's_order": {"agree": 10, "disagree": 0}, "mean_difference": -21.4, "mean_absolute_difference_as_percent_of_the_mean_size": 5.5, "mean_absolute_difference_in_changes_between_members_as_percent_of_their_mean_size": 4.9}, "LDA against r²SCAN+rVV10": {"on_each_member's_sign": {"agree": 5, "disagree": 0}, "on_each_pair's_order": {"agree": 10, "disagree": 0}, "mean_difference": 4.4, "mean_absolute_difference_as_percent_of_the_mean_size": 1.1, "mean_absolute_difference_in_changes_between_members_as_percent_of_their_mean_size": 6.9}, "HSE06 against r²SCAN+rVV10": {"on_each_member's_sign": {"agree": 5, "disagree": 0}, "on_each_pair's_order": {"agree": 10, "disagree": 0}, "mean_difference": -1.8, "mean_absolute_difference_as_percent_of_the_mean_size": 0.5, "mean_absolute_difference_in_changes_between_members_as_percent_of_their_mean_size": 4.9}}}]}